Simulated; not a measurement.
{"series": "Capture at the levels of Mn_Hf in hafnon, HfSiO₄", "what_changes": "the charge", "about": "These values are gathered from the members' own records, and the series may have further members that aren't given here. A pair of members is compared in the methods that have both. The methods disagree on it if two put it in opposite orders, each by more than any stated margin, and it's otherwise too close to tell if one is within that margin. Signs are counted likewise. A percentage is null where the mean size is within the margin. Agreement between methods doesn't show that they're right.", "quantities": [{"quantity": "the level above the valence band, in eV", "methods_and_checks": ["DFT, in supercells of 120 to 224 sites, with the screened hybrid HSE06, r²SCAN with 1/ε∞ of exact exchange (DD-r²SCAN), the middle-range hybrid HISS and plain r²SCAN. Each has its own band edges and its own curves, along the line between the two charges' minima. A small v is a vacancy. HSE06's levels passed their lab check, missing 55 measured ones, mostly in Si, Ge and GaN, by 0.13 eV on average (10% of the gap), while HISS's and r²SCAN's failed it. HSE06's differences within a host missed by 0.14 eV, nearly their own mean size, its only three in oxides were about 0.4 eV too shallow, and no gate oxide or silicon nitride was checked."], "members": [{"member": "(+2/+1)", "note": "Its own record has further notes. It's outside the gap in r²SCAN.", "HSE06": 0.28, "DD-r²SCAN": 0.94, "HISS": 0.69, "r²SCAN": -0.51}, {"member": "(+1/0)", "note": "Its own record has further notes.", "HSE06": 0.59, "DD-r²SCAN": 1.35, "HISS": 1.13, "r²SCAN": 0.05}, {"member": "(0/-1)", "HSE06": 1.3, "DD-r²SCAN": 1.67, "HISS": 1.45, "r²SCAN": 1.1}, {"member": "(-1/-2)", "HSE06": 2.95, "DD-r²SCAN": 3.41, "HISS": 3.32, "r²SCAN": 2.54}], "agreement": {"margin": 0.03, "all methods": {"on_each_member's_sign": {"agree": 3}, "on_each_pair's_order": {"agree": 6, "disagree": 0}}, "DD-r²SCAN against HSE06": {"on_each_member's_sign": {"agree": 4, "disagree": 0}, "on_each_pair's_order": {"agree": 6, "disagree": 0}, "mean_difference": 0.562, "mean_absolute_difference_as_percent_of_the_mean_size": 43.9, "mean_absolute_difference_in_changes_between_members_as_percent_of_their_mean_size": 15.7}, "HISS against HSE06": {"on_each_member's_sign": {"agree": 4, "disagree": 0}, "on_each_pair's_order": {"agree": 6, "disagree": 0}, "mean_difference": 0.367, "mean_absolute_difference_as_percent_of_the_mean_size": 28.7, "mean_absolute_difference_in_changes_between_members_as_percent_of_their_mean_size": 13.9}, "r²SCAN against HSE06": {"on_each_member's_sign": {"agree": 3}, "on_each_pair's_order": {"agree": 6, "disagree": 0}, "mean_difference": -0.485, "mean_absolute_difference_as_percent_of_the_mean_size": 37.9, "mean_absolute_difference_in_changes_between_members_as_percent_of_their_mean_size": 21.8}}}, {"quantity": "the mean of the two charges' relaxation energies, in eV", "methods_and_checks": ["DFT, in supercells of 120 to 224 sites, with the screened hybrid HSE06, r²SCAN with 1/ε∞ of exact exchange (DD-r²SCAN), the middle-range hybrid HISS and plain r²SCAN. Each has its own band edges and its own curves, along the line between the two charges' minima. A small v is a vacancy. These missed their lab check: 20 in HSE06, mostly in GaN, were too large by 0.17 eV on average (53% of their mean), as an offset and not a factor, though changes within a host were good to 28%."], "members": [{"member": "(+2/+1)", "note": "Its own record has further notes. HSE06's, DD-r²SCAN's, HISS's and r²SCAN's rest on an extended curve.", "HSE06": 1.48, "DD-r²SCAN": 1.71, "HISS": 1.79}, {"member": "(+1/0)", "note": "Its own record has further notes. r²SCAN's rests on an extended curve. In HSE06, DD-r²SCAN and HISS Mn_Hf(0) changes its electronic state on the way to the conduction band, probably as its remaining hole hops to the carrier's atom.", "DD-r²SCAN": 1.27, "HISS": 1.35, "r²SCAN": 0.6}, {"member": "(0/-1)", "note": "r²SCAN's rests on an extended curve.", "HSE06": 1.3, "DD-r²SCAN": 1.32, "HISS": 1.4, "r²SCAN": 1.2}, {"member": "(-1/-2)", "HSE06": 1.31, "DD-r²SCAN": 1.4, "HISS": 1.45, "r²SCAN": 1.16}]}, {"quantity": "the classical barrier to capturing a hole, in eV, where the level is in the gap and the curves give one under 2.5", "methods_and_checks": ["DFT, in supercells of 120 to 224 sites, with the screened hybrid HSE06, r²SCAN with 1/ε∞ of exact exchange (DD-r²SCAN), the middle-range hybrid HISS and plain r²SCAN. Each has its own band edges and its own curves, along the line between the two charges' minima. A small v is a vacancy. These missed their lab check: half of 16 in HSE06 were 0.12 to 2.3 eV where the measured activation energy is under 0.09, so a high one doesn't show that the real capture is slow."], "members": [{"member": "(+2/+1)", "note": "Its own record has further notes. DD-r²SCAN's and HISS's rest on an extended curve.", "DD-r²SCAN": 0.09}, {"member": "(+1/0)", "note": "Its own record has further notes. r²SCAN's rests on an extended curve. In DD-r²SCAN the carrier moves to other atoms on the way to the valence band, and the curves follow it.", "HSE06": 0.02, "DD-r²SCAN": 0.04, "HISS": 0.0}, {"member": "(0/-1)", "note": "HSE06's, DD-r²SCAN's, HISS's and r²SCAN's rest on an extended curve.", "HSE06": 0.0, "DD-r²SCAN": 0.07, "HISS": 0.01, "r²SCAN": 0.0}, {"member": "(-1/-2)", "note": "DD-r²SCAN's rests on an extended curve."}]}]}